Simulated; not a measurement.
{"formula": "Ag2Al2TeS3", "space_group": "C2", "property": "point defect", "of": {"defect": "Te vacancy"}, "method": {"name": "DD-RSH-CAM supercell at one k-point, with the atoms held where r²SCAN left them after a search in PBEsol, and corrected for its size", "program": "VASP 6.6.1, with our DFT code for the band gap and the permittivities, and pydefect 0.10.1 for the correction", "known_error": "Seven anion vacancies' levels were 0.2 eV from measured ones on average."}, "notes": ["Charges from +2 to −4 were calculated, in a supercell of 48 atoms whose images lie 10.7 Å apart. There, at one mean-value k-point, away from Γ, VASP relaxed 21 defect structures with PBEsol, and then, with r²SCAN, the best at each charge that the defect held. A relaxation stops, often at its first step in the second functional, once it is predicted to gain under 4 meV more in the first or 8 meV in the second, and that gain is counted. One that runs out of steps may have up to 50 meV left. The size correction (after Kumagai and Oba) uses a static permittivity of 8.0 to 8.7 by axis.", "The remaining notes are on the crystal's structure and ground state.", "r²SCAN puts Cu's and Ag's filled d levels too high, so such a compound's gap is typically 0.6 to 1.1 eV too narrow, and can close."], "caution": "Some of these results are doubtful; see the notes after them.", "structure": {"cell": {"a": 12.043, "b": 5.796, "c": 6.028, "beta": 117.45}, "sites": [["Ag", "4c", 0.1412, 0, 0.8708], ["Al", "4c", 0.1313, 0.544, 0.3967], ["Te", "2a", 0, 0.3008, 0], ["S", "2b", 0, 0.7446, 0.5], ["S", "4c", 0.2496, 0.2874, 0.6989]], "relaxed_in": "r²SCAN", "starting_structure": "a calculated one from the Open Quantum Materials Database"}, "values": {"host_band_gap_eV": 3.11, "stable_charges": [2, 0, -1, -2], "transition_levels": [{"charges": "+2/0", "above_valence_band_eV": 1.48, "below_conduction_band_eV": 1.63}, {"charges": "0/-1", "above_valence_band_eV": 2.21, "below_conduction_band_eV": 0.9}, {"charges": "-1/-2", "above_valence_band_eV": 2.72, "below_conduction_band_eV": 0.38}]}, "ground_state": {"method": "r²SCAN", "program": "our DFT code", "energy_above_hull_meV_per_atom": 49, "magnetic_order": "none"}, "notes_on_the_results": {"notes": ["VASP then ran DD-RSH-CAM on five of the defect's structures and on the perfect cell, with the atoms held. Those are the states that were stable in r²SCAN or might become so, and the hybrid hasn't tested any other charge. The valence-band top is the perfect cell's highest level, moved by r²SCAN's step from its k-point to the true top, and the gap of 3.1 eV is DD-RSH-CAM's by our DFT code. These values leave out spin–orbit coupling, which narrows the ground state's gap by 0.05 eV. DD-RSH-CAM's share of exact exchange falls from 100% at short range to 17% at long range, which is the inverse of the crystal's electronic permittivity, and is half way between at 0.4 Å.", "As the Fermi level rises through the gap, the defect's charge goes from +2 to 0, then −1, then −2. (+2/0) lies 1.48 eV above the valence-band top and 1.63 eV below the conduction-band bottom. It takes more than one electron at once (negative U), and there the charge +1 lies 0.69 eV higher. (0/−1) lies 2.21 eV above the valence-band top and 0.90 eV below the conduction-band bottom. (−1/−2) lies 2.72 eV above the valence-band top and 0.38 eV below the conduction-band bottom.", "Counting from the valence-band top, the study from r²SCAN's energies, in HSE06's gap of 2.6 eV, has (+2/0) at 0.93 eV; (0/−1) at 1.93 eV; (−1/−2) at 2.30 eV. That puts (+2/0) 1.66 eV, (0/−1) 0.67 eV and (−1/−2) 0.29 eV below HSE06's conduction-band bottom.", "At a charge of +2, its 2 nearest Al (at first 2.59 Å away) move about 0.75 Å outwards, and its 2 nearest Ag (at first 2.79 Å away) move about 0.45 Å outwards. At a charge of 0, one Ag atom nearby moves 1.9 Å towards the site, and then has 1 S at 2.65 Å, 2 Ag at 2.67 to 3.01 Å and 2 Al at 2.81 Å, while one other Ag atom moves 1.9 Å towards the site. At a charge of −1, with one unpaired electron and 55% of the atoms' spin on two Ag and two Al, one Ag atom nearby moves 2.0 Å towards the site, and then has 2 Al at 2.58 to 2.77 Å, 2 Ag at 2.72 to 2.96 Å and 1 S at 2.87 Å, while one other Ag atom moves 1.6 Å towards the site. At a charge of −2, one Ag atom nearby moves 2.3 Å, into the empty site, and then has 2 Al at 2.52 to 2.58 Å and 2 Ag at 2.65 to 2.68 Å, while one other Ag atom moves 1.6 Å.", "At a charge of −2 it has in effect become Ag on Te's site beside a vacancy of Ag. No barrier to that change was calculated, so a plain vacancy may persist, with other levels. Only the nearest neighbours are listed, so longer bonds may be left out."]}, "run_times": {"this_property": ["Our DFT code, r²SCAN DFPT permittivity and Born charges with their ground state (8 atoms, 96 k-points, further k-points of its own for the field's response): 26 s on 16 vCPUs (AMD EPYC).", "Our DFT code, RPA@r²SCAN dielectric matrix at one q-point with its ground state (8 atoms, 4 k-points, 779 empty bands, 150 eV screening cutoff): 12 s on 16 vCPUs (AMD EPYC).", "Our DFT code, DD-RSH-CAM single point (8 atoms, 60 k-points): 46 s on 16 vCPUs (AMD EPYC).", "Our DFT code, DD-RSH-CAM's screened stand-in single point with band energies (8 atoms, 60 k-points, bands at 3 k-points): 65 s on 16 vCPUs (AMD EPYC).", "Our DFT code, r²SCAN single point (8 atoms, 60 k-points): 9 s on 4 vCPUs (AMD EPYC).", "Our DFT code, HSE06 single point with band energies (8 atoms, 60 k-points, bands at 3 k-points): 64 s on 16 vCPUs (AMD EPYC).", "Our DFT code, r²SCAN single point with band energies (8 atoms, 5×5×5 k-mesh, bands at 4 k-points): 18 s on 4 vCPUs (AMD EPYC).", "Our DFT code, r²SCAN DFPT Γ-point phonons, permittivity and Born charges with their ground state (8 atoms, 96 k-points, further k-points of its own for the field's response): 30 s on 16 vCPUs (AMD EPYC).", "pydefect, finite-size charge corrections, 28 runs: 2 to 3 s each on 4 vCPUs (AMD EPYC), summing to 69 s.", "Its runs, timed or not, include those on the perfect crystal, and the semilocal search for the defect's structures."]}}